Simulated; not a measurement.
{"formula": "C15H18O2", "space_group": "P-1", "property": "spin–orbit splittings at the band edges", "method": {"name": "r²SCAN with spin–orbit coupling", "program": "dft", "known_error": "In our tests on 11 semiconductors with no atom heavier than tellurium, r²SCAN's split-off energies were typically 5% under the measured ones (in Carrier and Wei, arXiv:cond-mat/0403409), while its gaps are usually too narrow, and its spin splittings have had only one test against measurement (Sakano et al., arXiv:1205.3005)."}, "notes": ["The bands, and so the gap, were made self-consistent with spin–orbit coupling, with no atom moved.", "The crystal has an inversion, which with time reversal keeps every level twofold, so no band's spins are split.", "Coordinates of k are in the reciprocal axes of the conventional cell.", "The remaining notes are on the crystal's structure and ground state.", "In a crystal of molecules, the gap in r²SCAN+rVV10 was typically 35 to 45% narrower than by G₀W₀ in our tests."], "caution": "The crystal's structure or ground state is in some doubt; see the notes after the results.", "structure": {"cell": {"a": 5.425, "b": 11.327, "c": 11.327, "alpha": 113.61, "beta": 99.44, "gamma": 88.62}, "sites": [["C", "2i", 0.0177, 0.1902, 0.1231], ["C", "2i", 0.0481, 0.8576, 0.686], ["C", "2i", 0.091, 0.2134, 0.9277], ["C", "2i", 0.0941, 0.6727, 0.4716], ["C", "2i", 0.0981, 0.2113, 0.2617], ["C", "2i", 0.0946, 0.3462, 0.6517], ["C", "2i", 0.1297, 0.8094, 0.5702], ["C", "2i", 0.1706, 0.2298, 0.0561], ["C", "2i", 0.1252, 0.4873, 0.7468], ["C", "2i", 0.1438, 0.8439, 0.1381], ["C", "2i", 0.2171, 0.868, 0.9445], ["C", "2i", 0.2829, 0.8958, 0.539], ["C", "2i", 0.298, 0.2876, 0.3379], ["C", "2i", 0.2962, 0.8854, 0.0738], ["C", "2i", 0.3046, 0.5095, 0.8725], ["H", "2i", -0.0582, 0.5227, 0.7698], ["H", "2i", 0.0353, 0.6118, 0.5172], ["H", "2i", 0.0302, 0.288, 0.6989], ["H", "2i", 0.1014, 0.9574, 0.7499], ["H", "2i", 0.2146, 0.2436, 0.8779], ["H", "2i", 0.1889, 0.545, 0.6985], ["H", "2i", 0.2737, 0.6397, 0.4411], ["H", "2i", 0.2056, 0.8568, 0.2387], ["H", "2i", 0.2759, 0.3103, 0.6257], ["H", "2i", 0.3554, 0.273, 0.104], ["H", "2i", 0.2351, 0.4593, 0.926], ["H", "2i", 0.3418, 0.8983, 0.8952], ["H", "2i", 0.3548, 0.2967, 0.4373], ["H", "2i", 0.4118, 0.3399, 0.3031], ["H", "2i", 0.3283, 0.6117, 0.9376], ["H", "2i", 0.4091, 0.0672, 0.5876], ["H", "2i", 0.479, 0.9302, 0.1243], ["H", "2i", 0.5111, 0.5265, 0.1476], ["O", "2i", 0.2904, 0.0197, 0.6154], ["O", "2i", 0.3988, 0.8523, 0.4462]], "relaxed_in": "r²SCAN+rVV10", "starting_structure": "a measured one from the Crystallography Open Database"}, "values": {"r²SCAN_gap_without_the_coupling_eV": 2.77, "r²SCAN_gap_with_the_coupling_eV": 2.77, "valence_top_at": "zone-boundary point k = (0.5, −0.5, 0)", "conduction_bottom_at": "zone-boundary point k = (0.5, −0.5, 0)", "valence_spin_splitting_meV": 0, "valence_spin_splitting_coefficient_α_eV_Å": 0, "conduction_spin_splitting_meV": 0, "conduction_spin_splitting_coefficient_α_eV_Å": 0}, "ground_state": {"method": "r²SCAN+rVV10", "program": "dft", "energy_above_hull_meV_per_atom": 145, "magnetic_order": "none"}, "notes_on_the_results": {"notes": ["Without the coupling, neither edge is a threefold level that lies clear of the other bands, so no split-off energy is given.", "The remaining notes are on the crystal's structure and ground state.", "The crystal's relaxation moved far from the starting structure.", "Its volume ends 8% smaller than in the measured structure from which it began. The calculation leaves out thermal and zero-point expansion."]}, "run_times": {"this_property": ["r²SCAN single point, 2 runs (70 atoms): 6 s (16 k-points) and 20 s (72 k-points) on 16 vCPUs (AMD EPYC).", "r²SCAN single point with band energies, 2 runs (70 atoms, 16 k-points): 9 s (bands at 24 k-points) and 23 s (bands at 82 k-points) on 16 vCPUs.", "r²SCAN+SOC single point with band energies (70 atoms, 16 k-points, with a search for the band edges over many further k-points): 18 s on 16 vCPUs (AMD EPYC).", "Together these used 20 vCPU-minutes."]}}